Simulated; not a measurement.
{"step": "(CH3)3CNH2* → CH3C(CH2)(CH3)NH2* + H*", "covered_by": "CH2CHCH2*, 3 in the cell, or 2.7 a nm²", "face": "Mo(110)", "about": "Part of a network of reactions for the thermal atomic layer deposition of Mo on itself. The slab was cut from the crystal at rev-vdW-DF2's lattice (a = 3.149 Å), and is 6.7 Å thick, with its lowest 50% of atoms held. In rev-vdW-DF2's tests of this slab with Cl, CO and an adatom, a finer k-mesh than the energies' moved an energy of adsorption by up to 0.03 eV (1.5%), a wider cell (where the site was the same) by 0.02 eV (0.8%), and more held layers by 0.02 eV (0.9%), where the percentages are of those energies' mean size. ", "method": "Plane-wave PAW DFT in our DFT code. rev-vdW-DF2 made the structures and vibrations, from starts that learned potentials proposed, and r²SCAN+rVV10, optB88-vdW and RPBE are single points on those structures. optB88-vdW is close kin to rev-vdW-DF2, so their agreement shows little. RPBE has no dispersion, so it binds large fragments too weakly, to the slab and to each other. A star marks what is adsorbed. Energies are electronic, with no zero-point energy unless they say so. PET-MAD ran with D3 dispersion. The slab is Mo64, with its lowest 32 atoms held, in a cell of 1.12 nm² by 25 Å, with a dipole correction. Its k-mesh is 2×2 shifted for structures and 3×3 for energies, which are extrapolated from a Gaussian smearing of 0.2 eV. Each energy had a search for lower electronic states. rev-vdW-DF2's also tested for a magnet, and the other methods have spin only where it found one. In a bond or a structure the slab's atoms are marked (s) and the layer's (l), and z is from the slab's highest atom under the layer alone. Atoms count as bonded within 1.22 times the sum of their covalent radii plus 0.1 Å, and hollows of different stacking aren't told apart. Wavenumbers are with the slab held still, so by the reduced mass the stretch of a bond to one of its atoms is too low, by up to about half where that atom is much the lighter. The layer is held still too, so the stretch of a heavy atom's bond to one of its light atoms can be several times too low. The layer's copies are spectators, and whatever the equation names is added to them. Every structure has that same count, which stay whole on the slab but are arranged anew, and its energy is taken against the layer alone, as its own search arranged it, which needn't be the lowest way. What is added can squeeze the spectators into the rest of a small cell, which can cost more than on a wide face at this coverage. Only a metal atom that is added, bare or in a complex, may bond to spectators, and not if one of its ligands is their like. Any other bond to one counts as another species, and so as another step. Whether such a layer would form, or last at a process's temperature, isn't tested here. Each reactant and product is at its lowest found, in a cell of its own with the whole layer.", "the_layer_alone_in_rev-vdW-DF2": {"copies_by_their_bonds": {"C to 1 Mo; C to 2 Mo; C to 3 Mo; H to 1 Mo (×2)": 2, "C to 1 Mo; C to 3 Mo (×2); H to 1 Mo (×2)": 1}}, "search": "The learned potential PET-MAD began 18 scans and 40 guesses with the bonds half made, tried tops in 64 further arrangements of the spectators, and refined the lowest. DFT tried 3 of its lowest paths, and a lower one may exist. Moves between sites, of the spectators too, are taken to be faster than the step.", "known_errors": ["Against 15 barriers of small molecules on Ru, Rh, Ir and NiAl, derived from measurements (three are those of functionals that match molecular beams, one of them RPBE), the mean absolute error was 0.41 eV (46% of the mean size) in rev-vdW-DF2, 0.50 (55%) in r²SCAN+rVV10, 0.35 (39%) in optB88-vdW and 0.16 (18%) in RPBE. On average rev-vdW-DF2 put the 7 from the gas 0.56 eV (77%) too low, the 5 splittings on the surface 0.29 eV (31%) too low and the 3 recombinations 0.28 eV (22%) too high. In rev-vdW-DF2, 29 differences between them of over 0.2 eV (0.87 on average) were 58% off, and 86% had the right sign. So rev-vdW-DF2 missed our pass mark (0.2 eV and 25%, with differences under 50% off and 85% right in sign). RPBE met it. Trends between faces are barely tested. No measured case had a halogen, a precursor or a large ligand, or was on Mo or a silicide.", "That check is of clean faces. Among spectators only two values were checked, water's binding among O on Ru and CO's barrier to burning among O on Rh (with 0.44 of a layer, against the measured 0.5), and the mean absolute error was 0.18 eV (20% of the mean size) in rev-vdW-DF2, 0.33 (37%) in r²SCAN+rVV10, 0.18 (21%) in optB88-vdW and 0.27 (30%) in RPBE. These are too few for a pass.", "A lower arrangement may exist. A fragment that is no step's reactant has seldom had such a start.", "Of 161 random states and tops on covered faces, a search twice as long from another seed found one lower by over 0.1 eV for 29 (18%), by 1.12 eV at most, and only a higher one for 25. It found one for 1 of the 2 that had none.", "In 14 random cases with no spin in the narrower cells, VASP's r²SCAN+rVV10 gave the saddles' heights over their two ends within 0.008 eV of this program's on average (1.0% of their mean size), and 0.04 eV at worst."], "outcome": "The top is a saddle that was converged on DFT's forces, with a negative curvature along its mode. DFT relaxations from its two sides gave the structures before and after it. Those could stop at 0.05 eV/Å, so either may be a shelf and no true minimum.", "top_above_the_reactants_eV": {"covered": {"rev-vdW-DF2": 0.62, "r²SCAN+rVV10": 0.62, "optB88-vdW": 0.72, "RPBE": 0.94, "range": "0.32 eV, 44% of their mean size (0.10 eV without RPBE)"}, "clean": {"rev-vdW-DF2": 0.64, "r²SCAN+rVV10": 0.66, "optB88-vdW": 0.72, "RPBE": 0.87}}, "top_above_the_free_molecule_eV": {"covered": {"rev-vdW-DF2": -0.27, "r²SCAN+rVV10": -0.39, "optB88-vdW": -0.33, "RPBE": 1.29, "range": "1.68 eV, 295% of their mean size (0.12 eV without RPBE)", "signs": "differ, but only by RPBE's"}, "clean": {"rev-vdW-DF2": -0.7, "r²SCAN+rVV10": -0.83, "optB88-vdW": -0.68, "RPBE": 0.5}}, "rise_of_the_top_from_the_clean_face_eV": {"rev-vdW-DF2": 0.43, "r²SCAN+rVV10": 0.45, "optB88-vdW": 0.35, "RPBE": 0.78, "range": "0.43 eV, 86% of their mean size (0.10 eV without RPBE)", "signs": "agree"}, "rates": {"about": "By transition-state theory, at kT/h over the highest in free energy of the top and the two sides, with no tunnelling, diffusion or count of equivalent paths. Where two fragments meet, a constant is per site, and is to be multiplied by both coverages. The adsorbate's atoms vibrate harmonically on a rigid slab, with imaginary modes and those under 50 cm⁻¹ raised to that, which understates the entropy of what is loosely bound. They leave out the layer's own vibrations and the entropy of its arrangements. The products apart have no energy here, so no rise to them is counted.", "°C": [200, 300, 400], "forward": {"rev-vdW-DF2_zero_point_change_to_the_top_eV": -0.16, "rev-vdW-DF2_prefactor_over_the_top_at_300_°C_per_s": "8.4e+11", "log10_rate_constant_per_s": {"rev-vdW-DF2": [7.0, 7.9, 8.6], "r²SCAN+rVV10": [7.0, 7.9, 8.6], "optB88-vdW": [6.0, 7.1, 7.8], "RPBE": [3.6, 5.1, 6.1], "range": [3.4, 2.8, 2.5], "range_without_RPBE": [1.0, 0.8, 0.8]}}, "from_the_gas": {"about": "Of an ideal gas that is trapped at every collision, and then either leaves or takes this step, on 15 sites a nm². It assumes a free way to where the path begins, which may be a ready hole in the layer, so the real chance may be orders of magnitude lower.", "collisions_per_site_and_s_at_10_Pa": [9400.0, 8600.0, 7900.0], "log10_chance_per_collision_if_the_way_in_is_free": {"rev-vdW-DF2": [-1.4, -2.0, -2.4], "r²SCAN+rVV10": [-0.4, -1.0, -1.6], "optB88-vdW": [-0.8, -1.5, -2.0], "RPBE": [-18.0, -15.7, -14.1], "range": [17.6, 14.7, 12.5], "range_without_RPBE": [1.0, 1.0, 0.8]}}}, "in_rev-vdW-DF2": {"apart": {"(CH3)3CNH2*": "N to 1 Mo", "H*": "H to 3 Mo"}, "along_the_path": {"before": {"eV_against_the_top_on_the_structures_mesh": -0.59, "parting_C6–H8_Å": 1.11, "bonded": "N to 1 Mo"}, "top": {"eV_against_the_top_on_the_structures_mesh": 0.0, "parting_C6–H8_Å": 1.5, "bonded": "C to 1 Mo; H to 1 Mo; N to 1 Mo"}, "after": {"eV_against_the_top_on_the_structures_mesh": -0.77, "parting_C6–H8_Å": 2.48, "bonded": "C to 1 Mo; H to 3 Mo; N to 1 Mo"}}, "at_the_top": {"bonds_to_the_slab_Å": {"C6–Mo(s)": [2.43], "H8–Mo(s)": [1.85], "N14–Mo(s)": [2.31]}, "own_bonds_Å": {"C1–C5": 1.54, "C5–C6": 1.53, "C5–C10": 1.53, "C5–N14": 1.5}, "bader_charge_e": -0.37, "bader_charges_e": {"C1": 0.01, "C5": 0.33, "C6": -0.22, "C10": 0.01, "N14": -1.01}, "work_function_eV": {"the_layer_alone": 3.64, "with_it": 3.05}, "wavenumbers_cm-1": "1143i 74 104 128 161 200 208 241 287 347 363 409 462 501 532 591 720 751 876 897 922 960 992 1042 1062 1091 1164 1216 1291 1342 1361 1381 1395 1423 1438 1446 1553 1600 2842 2905 2921 2951 2981 2988 3002 3009 3313 3373", "to_the_nearest_spectators_Å": ["H15–H(l) 2.02", "H7–H(l) 2.04", "H9–H(l) 2.43"], "structure_Å": "C1 0.00 0.00 4.48; H2 -0.11 -1.09 4.36; H3 -0.82 0.36 5.12; H4 0.95 0.20 5.00; C5 -0.04 0.70 3.11; C6 -1.36 0.39 2.40; H7 -2.19 0.80 2.99; H8 -1.39 1.46 1.35; H9 -1.51 -0.70 2.36; C10 0.17 2.20 3.32; H11 1.10 2.40 3.87; H12 -0.66 2.63 3.89; H13 0.24 2.75 2.36; N14 1.09 0.18 2.27; H15 1.20 -0.82 2.46; H16 1.97 0.60 2.60; Mo(s) -1.57 0.21 -0.01; Mo(s) 1.11 0.23 -0.03; H(l) 1.54 -2.73 1.89; H(l) -3.42 2.27 2.30; H(l) -2.98 -2.55 2.95"}}, "notes": ["In RPBE the reactant lies above the free molecule at this structure, so barriers and rates from that state mean little there."], "doubts": ["The barrier to getting through the layer from the gas has no estimate here, and may be what limits this step."], "run_times": ["a search for a fragment's layers with the learned potential PET-MAD (128 atoms): 2,305 s on 16 vCPUs (AMD EPYC).", "anneals by molecular dynamics, and relaxations with a learned potential, and not DFT (88 atoms): 115 s on one shared H100.", "relaxations with a learned potential, and not DFT (88 atoms): 1 s on one shared H100.", "rev-vdW-DF2 relaxation of a slab in our DFT code, 4 runs (88 atoms): 65 to 91 s each on 16 vCPUs (AMD EPYC).", "rev-vdW-DF2 single point on a slab in our DFT code, with a search for lower electronic states, 3 runs (88 to 104 atoms): 36 to 349 s each on 16 vCPUs (AMD EPYC).", "a search for a fragment's poses with the learned potential PET-MAD (80 atoms): 191 s on 16 vCPUs (AMD EPYC).", "a search for a step's saddles with the learned potential PET-MAD, 2 runs (80 to 104 atoms): 658 to 791 s each on 16 vCPUs (AMD EPYC).", "a search for a fragment's poses among spectators with the learned potential PET-MAD (104 atoms): 373 s on 16 vCPUs (AMD EPYC).", "rev-vdW-DF2 search for a saddle and its ends in our DFT code, with the learned potential PET-MAD choosing the steps (104 atoms): 2,557 s on 16 vCPUs (Intel Xeon).", "r²SCAN+rVV10 single point on a slab in our DFT code, with a search for lower electronic states, 2 runs (88 to 104 atoms): 181 to 230 s each on 16 vCPUs (AMD EPYC).", "optB88-vdW single point on a slab in our DFT code, with a search for lower electronic states, 2 runs (88 to 104 atoms): 41 to 122 s each on 16 vCPUs (AMD EPYC, Intel Xeon).", "RPBE single point on a slab in our DFT code, with a search for lower electronic states, 2 runs (88 to 104 atoms): 42 to 106 s each on 16 vCPUs (AMD EPYC, Intel Xeon).", "rev-vdW-DF2 force constants of an adsorbate by finite differences in our DFT code, 3 runs (104 atoms): 507 to 671 s each on 16 vCPUs (AMD EPYC)."]}